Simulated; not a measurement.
{"formula": "V5W3O20", "space_group": "P1", "property": "surface energy and band edges", "of": {"face": "(0 0 1)", "terminations": ["1.5 O (out of 2 O), with VWO2 at 1.82 Å, 2 O at 2.25 Å, 2 O at 3.89 Å, VWO2 at 4.30 Å, 2 O at 6.12 Å and WO2 at 7.89 Å beneath it as cut", "0.5 O (out of 2 O), with V at 1.66 Å beneath it as cut"]}, "method": {"name": "r²SCAN+U (U = 1 eV on V and 3 eV on W) on a slab", "program": "dft"}, "notes": ["The cut shares one plane's atoms unevenly between the two sides, and a face that ends in a whole plane can have very different values.", "The cut breaks 6.8 V–O (1.68 to 1.95 Å) bonds per nm², for the two new faces together.", "The slab's two sides differ, so its energy and stress are their means, and any pair of numbers is in the order of the terminations.", "With a U, the d or f electrons at a face may have several states, and no other was sought.", "The slab is bare and stoichiometric. A learned potential (PET-OMat) chose its cut.", "The values leave out spin–orbit coupling.", "The remaining notes are on the crystal's structure and ground state.", "r²SCAN+U can choose the wrong magnetic order, or give one to a crystal that really has none.", "A U can give moments to a compound with one d electron that really has none, as it does the metal SrVO₃, and VO₂, whose ions really pair."], "caution": "Some of these results are doubtful; see the notes after them.", "structure": {"cell": {"a": 3.942, "b": 7.429, "c": 12.673, "alpha": 73.14, "beta": 89.31, "gamma": 89.91}, "sites": [["V", "1a", 0, 0, 0], ["V", "1a", 0.0118, 0.5112, 0.9829], ["V", "1a", 0.0206, 0.0081, 0.4862], ["V", "1a", 0.8245, 0.3417, 0.8028], ["V", "1a", 0.8318, 0.8564, 0.2914], ["W", "1a", 0.8414, 0.8564, 0.7863], ["W", "1a", 0.8494, 0.3599, 0.2839], ["W", "1a", 0.9937, 0.5047, 0.5007], ["O", "1a", 0.3986, 0.8546, 0.7892], ["O", "1a", 0.4048, 0.3576, 0.2916], ["O", "1a", 0.4067, 0.0088, 0.9874], ["O", "1a", 0.4238, 0.3529, 0.7936], ["O", "1a", 0.4251, 0.857, 0.29], ["O", "1a", 0.4179, 0.507, 0.9887], ["O", "1a", 0.4264, 0.0067, 0.4909], ["O", "1a", 0.438, 0.5054, 0.4963], ["O", "1a", 0.9097, 0.0988, 0.8083], ["O", "1a", 0.9094, 0.2671, 0.9533], ["O", "1a", 0.915, 0.5886, 0.8207], ["O", "1a", 0.9122, 0.4328, 0.1404], ["O", "1a", 0.9168, 0.7842, 0.9524], ["O", "1a", 0.9157, 0.9225, 0.6413], ["O", "1a", 0.9227, 0.7666, 0.4573], ["O", "1a", 0.9228, 0.2787, 0.4628], ["O", "1a", 0.9239, 0.5837, 0.3253], ["O", "1a", 0.9273, 0.4377, 0.6468], ["O", "1a", 0.9268, 0.9329, 0.1365], ["O", "1a", 0.926, 0.0974, 0.3239]], "relaxed_in": "r²SCAN+U (U = 1 eV on V and 3 eV on W)", "starting_structure": "a calculated one from the Alexandria database", "slab": {"atoms": 112, "thickness_A": 24.3, "surface_cell": {"a": 7.43, "b": 7.88, "gamma": 90.1}}}, "values": {"mean_surface_energy_J_per_m2": null, "ionisation_energy_eV": null, "electron_affinity_eV": null}, "ground_state": {"method": "r²SCAN+U", "program": "dft", "energy_above_hull_meV_per_atom": 26, "magnetic_order": "ferromagnetic", "kind_of_order_is_decided_in_this_method": false}, "notes_on_the_results": {"notes": ["Those differ slightly, which adds to the error of any difference between the runs, and can by itself fail a check.", "As cut, the slab has an electric field inside, from a polar cut or from charge that passes between its sides, and it wasn't relaxed. Another termination of this face needn't have one. Such a field tilts a slab's levels, and makes its energy depend on its thickness. Its electrons may also have filled other orbitals than the crystal's, which can itself give a field. So its figures are unreliable, and none is given as a value.", "The remaining notes are on the crystal's structure and ground state.", "The magnetic order is undecided, since the lowest states are too close to rank with confidence.", "The gap depends on the order: in r²SCAN+U and on the same k-points, another state, with opposed spins and no net moment, has a gap that is 0.13 eV wider."], "on_the_method": {"known_error": "None applies, since it gives no value."}}, "run_times": {"this_property": ["The learned potential PET-OMat, first guess at the structure, which DFT may not use (28 atoms): 12 s on 4 vCPUs (Intel Xeon).", "The learned potential PET-OMat, screening and relaxations of candidate slabs, 6 runs: from 1.8 min (at most 96 atoms, 1 face) to 7.9 min (at most 96 atoms, 11 faces) on 16 vCPUs (AMD EPYC), summing to 20 min.", "r²SCAN+U single point, 4 runs (spin-polarised, cell with vacuum): from 52 min (112 atoms, 16 k-points) to 2.3 h (84 atoms, 70 k-points) on 32 vCPUs, summing to 7.1 h.", "r²SCAN+U single point (84 atoms, 24 k-points, spin-polarised, cell with vacuum): 94 min on 16 vCPUs (AMD EPYC).", "r²SCAN+U single point, 19 runs (spin-polarised): from 64 s (56 atoms, 12 k-points, cell with vacuum) to 23 min (140 atoms, 12 k-points, cell with vacuum) on 16 vCPUs, summing to 2.0 h.", "r²SCAN+U single point, 2 runs (spin-polarised): 12 min (56 atoms, 336 k-points) and 19 min (140 atoms, 40 k-points, cell with vacuum) on 32 vCPUs (Intel Xeon).", "r²SCAN+U relaxation in a fixed cell, 6 runs (spin-polarised): from 2.7 min (28 atoms, 120 k-points, 9 steps) to 13 min (84 atoms, 30 k-points, cell with vacuum, 6 steps) on 16 vCPUs, summing to 36 min.", "r²SCAN+U relaxation in a fixed cell (84 atoms, 12 k-points, spin-polarised, cell with vacuum, 10 steps): 88 min on 16 vCPUs (AMD EPYC).", "r²SCAN+U single point with band energies, 4 runs (spin-polarised): from 23 s (28 atoms, 24 k-points, bands at 1 k-point) to 12 min (84 atoms, 70 k-points, bands at 26 k-points, cell with vacuum) on 16 vCPUs, summing to 21 min.", "HSE06 single point with band energies (28 atoms, 24 k-points, bands at 3 k-points, spin-polarised): 2.8 min on 16 vCPUs (AMD EPYC).", "HSE06 single point, unfinished (56 atoms, 12 k-points, spin-polarised, cell with vacuum): 20 h on 16 vCPUs (AMD EPYC).", "HSE06 single point (84 atoms, 6 k-points, spin-polarised, cell with vacuum): 3.0 h on 32 vCPUs (Intel Xeon).", "r²SCAN+U single point, out of memory (140 atoms, 40 k-points, spin-polarised, cell with vacuum): 15 s on 32 vCPUs (Intel Xeon).", "Together these used 762 vCPU-hours.", "These runs were for 6 cuts of its faces together."]}}